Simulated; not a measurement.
{"film": "amorphous InGaZnO₄", "defect": "one added H", "method": "Plane-wave PAW DFT in VASP 6.6.1, with the potentials In_d, Ga_d_GW, Zn, O and H, at 450 eV, in a periodic amorphous cell of about 72 metal atoms, made self-consistent at the one k-point (¼, ¼, ¼). Each run begins with a rough one in PBEsol, which in a charged cell gives a BRMIX warning, as it starts from neutral atoms. Every run is a single point at a structure that r²SCAN relaxed in our DFT code, in a cell that a learned potential had quenched. A defect's structure is a minimum from a search about one site. It needn't be the lowest there, nor its charge the stable one. The cell has one defect for about 100 O, and a uniform background cancels any charge. Its O are matched to the perfect film's by the least movement, which also names any vacant site, and a distance from the defect is from the nearest of that site and its H. r²SCAN and LAK are meta-GGAs, and HSE06 is a screened hybrid. A quadrupole coupling, as NMR sees it, is C_Q = eQV_zz/h, where V_zz is the largest principal value in size of the electric field gradient at the nucleus, with the atoms at rest and no spin. η is that tensor's asymmetry, from 0 to 1, and near 1 the sign of C_Q means little. Q is 2.85783 for ²H, −25.58 for ¹⁷O, 772 for ¹¹⁵In, 107 for ⁷¹Ga and 122 for ⁶⁷Zn, in mb (Pyykkö, Mol. Phys. 116, 1328, 2018), the last good to 8%. The cores are frozen, so their polarisation is left out. The atoms described are any H, any hydroxyl's O, the nearest metal to any H on metal and, where electrons are trapped, the nearby metal or pair of metals whose spheres gain most s electrons in r²SCAN. Beside an H, those must also match the metals that hold the electrons in our DFT code. If that leaves no O or no metal, the most changed one is added, which is that within 4 Å whose 1s level the defect moves most, up or down. In, Ga and Zn count as bonded to O within 2.65, 2.35 and 2.5 Å, and to H within 2.45, 2.2 and 2.25, and H to O within 1.3.", "film's_making": "The film is modelled by 8 cubic, periodic and stoichiometric cells of 168 atoms, with no surface and no hydrogen of their own. A learned potential cooled each from a melt, at 10 K/ps from 1,900 to 700 K, at no pressure. r²SCAN relaxed the cells to zero pressure, though a cube keeps a shear stress of about 1 GPa, and aged them: it put a vacancy (neutral, and +2) or a proton at each O, or a hydride beside each metal atom, relaxed, undid that and relaxed again, and kept any form that was over 0.04 eV lower with no O–O or metal–metal bond. A wider search can still find lower ones. A sputtered or ALD film isn't made so, and its structure may differ.", "known_errors": "Against PySCF's r²SCAN with all electrons in 11 small molecules, the gradients at In, Ga and Zn were on average 10 to 12% too small with the usual potentials, and 2 to 4% with semicore ones, which free the next s and p shells. With either they were about 4% too small at O, and 3% too large at H. In four cells of amorphous InGaZnO₄, semicore potentials raised In's by 10%, Ga's by 9% and Zn's by 4%. No value here is corrected for that. In five defects' cells with the usual potentials, a cutoff of 600 eV or four k-points moved an element's in r²SCAN by under 1% on average. No larger cell was tried, and no second code has repeated a film.", "lab_check": "Against seven measured couplings of Zn, Ga and O in crystalline oxides and hydroxides, r²SCAN's median miss was 20%, which misses our bar of 15%, LAK's 20% and HSE06's 18%. r²SCAN's were 20 to 26% too small at three Ga, 43% at the one Zn, and up to 17% too large at three O. With semicore potentials, which we tried afterwards, its median miss was 18%. We found none at In or H, or in a film.", "series": "Quadrupole couplings: added H atoms in amorphous InGaZnO₄", "cell": {"name": "cell 5, site 80", "atoms_with_no_defect": "In24 Ga24 Zn24 O96", "side_Å": 12.84, "film's_density_g/cm³": 5.84}, "charge": "+1", "hydrogen_is": "a hydroxyl", "atoms_within_4_Å_of_the_defect_or_described_below,_by_their_numbers_in_this_cell,_xyz_in_Å": "H 168: 0.00 0.00 0.00; O 114: -0.51 0.12 -0.84; O 86: 0.56 0.38 1.56; Ga 47: -2.23 -0.58 -0.60; Ga 39: -0.85 -0.61 2.22; In 6: 0.20 2.35 0.84; In 7: 1.06 0.62 -2.31; O 84: 1.69 2.02 -0.71; O 155: -2.44 -0.32 1.25; O 163: 2.68 -0.63 -1.47; Zn 69: 3.17 0.84 -0.16; O 118: -2.08 -2.41 -0.91; O 150: -1.39 3.03 -0.34; O 140: -0.59 -2.38 2.43; O 126: 0.01 -0.89 -3.36; Zn 71: 2.34 0.25 2.76; O 80: 3.38 -0.46 1.24; O 132: 0.16 2.49 -2.95; O 147: -3.68 0.36 -1.25; O 152: -1.04 2.89 2.47; Zn 62: -0.68 -3.58 -1.51", "nuclei": [{"nucleus": "²H of atom 168", "is": "a hydroxyl's H", "neighbours_(and_how_many_O_each_metal_has)": "nearest O at 0.991 and 1.71 Å; its O has Ga at 1.87 Å (4 O), In at 2.21 Å (6 O)", "C_Q_MHz": {"r²SCAN": 0.209, "LAK": 0.207, "HSE06": 0.21}, "η": {"r²SCAN": 0.13, "LAK": 0.14, "HSE06": 0.13}}, {"nucleus": "¹⁷O of atom 114", "is": "a hydroxyl's O", "neighbours_(and_how_many_O_each_metal_has)": "Ga at 1.87 Å (4 O), In at 2.21 Å (6 O); H at 0.991 Å", "from_the_defect_Å": 0.99, "in_the_perfect_film": "Ga at 1.81 Å (4 O), In at 2.12 Å (6 O), In at 2.32 Å (6 O)", "moved_from_there_Å": 0.43, "in_the_perfect_film_in_r²SCAN": {"C_Q_MHz": -4.78, "η": 0.84}, "C_Q_MHz": {"r²SCAN": 6.74, "LAK": 6.54, "HSE06": 6.91}, "η": {"r²SCAN": 0.65, "LAK": 0.75, "HSE06": 0.61}}, {"nucleus": "¹¹⁵In of atom 6", "is": "the most changed metal within 4 Å", "neighbours": "O at 2.10, 2.12, 2.12, 2.17 and 2.18 Å; nearest metal Ga at 3.26 Å", "from_the_defect_Å": 2.5, "in_the_perfect_film": "O at 2.09, 2.10, 2.17, 2.18, 2.32 and 2.38 Å; nearest metal Ga at 3.22 Å", "moved_from_there_Å": 0.32, "in_the_perfect_film_in_r²SCAN": {"C_Q_MHz": 270, "η": 0.57}, "C_Q_MHz": {"r²SCAN": 266, "LAK": 262, "HSE06": 279}, "η": {"r²SCAN": 0.07, "LAK": 0.07, "HSE06": 0.07}}], "other_atoms_within_4_Å": {"columns": "the atom (and its neighbours), its distance from the defect in Å, C_Q in MHz in the perfect film in r²SCAN, the same here in r²SCAN, LAK and HSE06, and η here in r²SCAN", "rows": ["O 86 (InGaZn) 1.70 5.69 -4.04 -3.86 -4.21 0.96", "Ga 47 (4 O) 2.38 -13.4 -11.2 -11.2 -11.6 0.81", "Ga 39 (4 O) 2.45 20.6 15.5 15.7 16.2 0.92", "In 7 (6 O) 2.61 145 -83 -83 -87 0.70", "O 84 (In3Zn) 2.73 -1.95 1.83 1.74 1.95 0.93", "O 155 (InGa2) 2.76 3.62 3.98 3.69 4.19 0.26", "O 163 (In3Zn) 3.12 2.76 2.77 2.51 2.99 0.73", "Zn 69 (4 O) 3.28 -20.7 -20.3 -20.5 -21.3 0.86", "O 118 (Ga2Zn) 3.31 5.76 5.61 5.17 5.83 0.50", "O 150 (InGa2) 3.35 5.40 5.11 4.76 5.33 0.44", "O 140 (InGaZn) 3.46 5.81 5.96 5.56 6.16 0.41", "O 126 (In2Ga) 3.48 5.09 5.24 4.91 5.42 0.43", "Zn 71 (5 O) 3.62 17.8 -18.2 -18.7 -18.9 0.52", "O 80 (InZn3) 3.63 1.62 1.91 1.81 1.98 0.65", "O 132 (In2Ga) 3.87 -4.08 -4.15 -3.99 -4.28 0.87", "O 147 (In2Ga, was In3Ga) 3.90 -2.15 -3.04 -2.89 -3.18 0.89", "O 152 (InGaZn) 3.94 3.59 3.42 3.21 3.57 0.84", "Zn 62 (4 O) 3.95 -13.5 -13.0 -13.0 -13.5 0.68"]}, "run_times": ["r²SCAN ground state, with core levels and field gradients, in VASP, 2 runs (168 to 169 atoms): 502 to 713 s each on 16 vCPUs (AMD EPYC, Intel Xeon).", "LAK ground state, with core levels and field gradients, in VASP (169 atoms): 1,175 s on 16 vCPUs (AMD EPYC).", "HSE06 ground state, with core levels and field gradients, in VASP (169 atoms): 3,396 s on 16 vCPUs (Intel Xeon)."]}